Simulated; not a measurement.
{"material": "amorphous SiO₂/largely crystalline HfO₂ with an oxide layer of 75% Mg and 25% Sc", "family": "dipole layers between amorphous silica and largely crystalline hafnia", "design": {"dopant": "Mg", "codopant": "Sc", "share": 25}, "added_cations_1e14_per_cm2": {"Mg": 5.44, "Sc": 1.81}, "method": "Learned potentials made this structure. NEP89 quenched the two films, and PET-MAD relaxed them, and then, with every mass set to 25 u, melted the middle of the stack at 5000 K, held it at 3200 K for 4.5 ps, cooled it to 1400 K in 9 ps and then to 100 K, and relaxed it. r²SCAN at 500 eV (PAW, Γ point, dipole correction) then relaxed it for up to 12 steps, towards 0.12 eV/Å. Atoms tagged 0 stayed where the potentials put them, and those tagged 2 moved as one body. The undoped stacks' and crystalline oxides' values were calculated beforehand in the DFT code, with the same PAW files. A threshold shift is the vacuum step of a blank, which is the same stack with a layer of HfO₂, less this stack's.", "check_against_measurements": "This method missed its check: for six elements, differences between mean shifts were 0.32 V off, where 0.25 was allowed and predicting no change gives 0.44. That supports a large change's direction, and not its size. The other quantities are unchecked. Measured with Sc alone, in other stacks: −0.05 V for a whole film of its oxide, with fixed charge taken out (Adachi et al., ECS Transactions 11(4), 157, 2007).", "limits": "There is no silicon channel, gate metal or fixed charge, and the layer was put at the interface by hand. The potentials have no explicit long-range electrostatics. PET-MAD's energies favour large dipoles more than r²SCAN's do, so it probably exaggerates differences between layers. The slab's free faces can set its gap. The melt's height is fixed by an assumed volume for each oxide, which the added thickness mostly repeats.", "note": "This is one small glass. Its step scatters from glass to glass by 0.6 to 1.2 V, depending on the layer, so only the mean of many is a prediction. A state's shares are as the DFT code divides it among the atoms, and another division would give other shares.", "zero_of_the_shifts": "The blank only adds HfO₂ to HfO₂, which should shift nothing, yet its vacuum step lies 0.26 ± 0.05 V from that of the stack with no layer, for an unknown cause. So the zero of these shifts is unsure by about that much, and those from the blank were mostly more negative than the measured ones.", "threshold_shift_of_all_cells_V": {"mean": -0.385, "standard_error": 0.079, "cells": 128, "mean_from_the_stack_with_no_layer": -0.121}, "r2SCAN": {"vacuum_step_hafnia_less_silica_eV": -0.597, "slab_gap_eV": 4.339, "highest_filled_state_shares": {"O": 0.95, "Si": 0.0, "Hf": 0.05, "Mg": 0.0, "Sc": 0.0}, "lowest_empty_state_shares": {"O": 0.57, "Si": 0.05, "Hf": 0.23, "Mg": 0.11, "Sc": 0.04}, "threshold_shift_V": -1.011, "largest_force_left_eV_per_angstrom": 0.098, "dopants": {"Mg": {"effective_coordination_number": 4.34, "oxygen_bond_angstrom": 2.03, "share_of_its_oxygens_on_Si": 0.22, "share_of_its_oxygens_on_Hf": 0.87}, "Sc": {"effective_coordination_number": 4.66, "oxygen_bond_angstrom": 2.074, "share_of_its_oxygens_on_Si": 0.33, "share_of_its_oxygens_on_Hf": 0.78}}, "Si_O_Si_bridges": 42, "oxygens_on_one_Si": 12, "O_O_bonds": 0}, "structure_from_the_learned_potentials": {"cell_angstrom": [10.5, 10.5, 28.0], "elements": "O O O Si O Si O Si O O O Si Si O Si O Si O O Si O O O Si Si O O O Si Si O Si O Si O Si O Si O Si O O Si O Si O O O O Si O O O O O O O O O O Si O Si O Si O O O O O Si O Hf Hf O Hf O O O O O O Hf O Hf Hf O Hf O Hf O O O O O Hf Hf Hf O O Hf O Hf O O O O Hf Hf O O O Hf O O O Hf O O Hf O O O Hf O O O O O O Hf O Hf O O O Hf O O Hf O O Hf O O Mg Mg Sc O O O O Mg O Mg Mg Sc Mg O O O", "tags": "11101001101000111110100100000011100101010110010010110101001111001000111022211212212212111122111211121212112121212212112221222121211121221212122111111111111111111", "positions_angstrom": [[2.494, 5.906, 9.834], [4.302, 2.345, 11.674], [4.381, 0.549, 9.676], [3.048, 6.274, 8.362], [6.14, 6.263, 9.955], [3.704, 4.766, 5.897], [3.866, 1.414, 7.408], [4.536, 0.781, 11.261], [9.623, 0.767, 11.994], [5.513, 8.206, 5.282], [6.532, 4.4, 11.933], [8.765, 9.824, 6.215], [5.03, 0.634, 8.224], [2.208, 0.648, 5.458], [2.515, 9.149, 11.472], [6.005, 0.21, 11.617], [5.672, 7.412, 8.903], [8.119, 9.393, 11.036], [8.477, 1.412, 9.799], [8.962, 6.721, 6.406], [4.934, 6.422, 13.876], [8.94, 5.704, 7.686], [10.147, 10.12, 5.371], [2.701, 6.235, 11.411], [7.987, 1.631, 8.202], [7.657, 6.452, 5.436], [0.04, 3.918, 8.843], [5.44, 9.821, 7.333], [5.764, 9.775, 5.726], [8.961, 4.293, 8.482], [3.444, 10.376, 12.002], [6.547, 9.223, 11.172], [1.034, 1.432, 9.118], [3.611, 1.467, 5.807], [2.461, 5.691, 5.294], [5.718, 7.843, 13.796], [8.666, 0.412, 7.405], [10.201, 4.149, 14.362], [1.766, 6.825, 7.541], [1.021, 10.316, 9.016], [6.324, 6.992, 7.48], [7.971, 4.329, 9.796], [3.876, 3.603, 10.689], [6.371, 1.542, 8.274], [6.106, 6.777, 5.874], [0.404, 3.077, 11.248], [8.414, 3.063, 7.552], [5.112, 5.533, 5.471], [2.097, 9.526, 9.947], [1.471, 6.856, 5.932], [6.042, 8.782, 9.69], [10.12, 9.832, 9.652], [4.819, 0.511, 5.13], [3.361, 7.741, 11.464], [8.879, 8.308, 6.811], [5.191, 3.895, 9.775], [3.632, 4.993, 7.518], [3.628, 3.132, 5.485], [1.325, 9.093, 12.566], [1.214, 3.679, 14.487], [9.106, 0.088, 10.626], [6.143, 8.137, 12.26], [1.202, 9.896, 5.877], [1.726, 8.403, 5.397], [6.476, 4.738, 10.364], [1.096, 9.805, 7.481], [4.09, 7.516, 8.561], [7.354, 10.024, 5.398], [1.43, 6.299, 12.345], [2.591, 3.293, 9.808], [0.981, 2.938, 9.795], [10.402, 6.494, 5.664], [4.114, 9.395, 22.436], [9.371, 9.39, 22.448], [5.26, 0.642, 22.87], [3.073, 9.137, 18.708], [4.736, 8.972, 14.366], [0.334, 2.39, 21.051], [1.706, 7.676, 19.136], [5.586, 5.894, 21.05], [5.257, 4.145, 22.865], [7.154, 7.715, 19.215], [4.11, 5.891, 22.435], [8.116, 2.39, 20.865], [3.116, 9.412, 15.439], [1.452, 0.642, 21.333], [6.95, 4.542, 14.662], [0.586, 7.54, 17.198], [4.309, 3.422, 14.865], [8.056, 5.708, 18.779], [0.337, 9.392, 21.052], [8.112, 5.894, 20.864], [1.912, 0.584, 19.097], [9.112, 3.911, 18.545], [4.245, 7.376, 18.633], [1.446, 7.641, 21.329], [5.297, 4.556, 13.565], [2.668, 2.494, 18.61], [9.83, 6.321, 18.138], [2.82, 0.647, 22.808], [0.3, 0.477, 17.343], [0.014, 7.636, 22.863], [3.024, 5.768, 18.706], [5.256, 7.642, 22.866], [4.022, 4.117, 18.202], [6.834, 0.626, 19.265], [8.075, 0.642, 22.826], [8.139, 6.063, 15.384], [4.111, 2.391, 22.437], [3.663, 1.842, 17.006], [2.859, 5.888, 20.846], [7.083, 6.166, 17.04], [1.448, 4.14, 21.33], [2.865, 9.403, 20.848], [2.123, 0.553, 14.764], [5.592, 9.395, 21.056], [7.761, 2.451, 18.682], [9.786, 5.638, 13.767], [2.817, 4.143, 22.804], [9.368, 2.388, 22.447], [0.332, 5.889, 21.047], [6.733, 4.163, 19.282], [8.071, 7.643, 22.821], [6.702, 4.143, 21.347], [0.013, 4.139, 22.865], [6.941, 2.532, 16.855], [2.864, 2.39, 20.847], [1.767, 9.404, 17.123], [2.817, 7.644, 22.798], [9.952, 9.132, 17.976], [8.11, 9.597, 18.699], [7.322, 9.232, 16.957], [9.366, 5.888, 22.446], [9.616, 8.971, 13.692], [8.07, 4.141, 22.821], [8.12, 9.4, 20.865], [0.411, 7.439, 13.716], [0.018, 0.639, 22.868], [1.784, 7.899, 15.101], [6.706, 0.643, 21.35], [4.285, 9.336, 17.086], [5.591, 2.392, 21.057], [6.701, 7.643, 21.348], [7.139, 7.673, 14.604], [1.601, 4.166, 19.223], [8.026, 2.992, 15.364], [9.174, 2.705, 11.828], [0.165, 0.113, 13.651], [9.238, 1.008, 18.407], [9.477, 4.357, 15.872], [3.691, 4.877, 11.794], [9.71, 7.402, 15.667], [0.24, 4.413, 17.63], [9.209, 2.985, 13.748], [5.894, 7.944, 17.551], [8.569, 9.143, 15.428], [2.524, 2.455, 15.388], [5.105, 3.174, 16.768], [1.777, 5.867, 17.15], [1.145, 2.44, 17.168], [9.876, 0.326, 15.571]]}, "structure_after_r2SCAN": {"cell_angstrom": [10.5, 10.5, 28.0], "elements": "O O O Si O Si O Si O O O Si Si O Si O Si O O Si O O O Si Si O O O Si Si O Si O Si O Si O Si O Si O O Si O Si O O O O Si O O O O O O O O O O Si O Si O Si O O O O O Si O Hf Hf O Hf O O O O O O Hf O Hf Hf O Hf O Hf O O O O O Hf Hf Hf O O Hf O Hf O O O O Hf Hf O O O Hf O O O Hf O O Hf O O O Hf O O O O O O Hf O Hf O O O Hf O O Hf O O Hf O O Mg Mg Sc O O O O Mg O Mg Mg Sc Mg O O O", "tags": "11101001101000111110100100000011100101010110010010110101001111001000111022211212212212111122111211121212112121212212112221222121211121221212122111111111111111111", "positions_angstrom": [[2.48, 5.868, 9.808], [4.28, 2.3, 11.642], [4.376, 0.508, 9.666], [3.048, 6.274, 8.362], [6.109, 6.219, 9.944], [3.704, 4.766, 5.897], [3.866, 1.414, 7.408], [4.51, 0.73, 11.253], [9.667, 0.721, 11.949], [5.513, 8.206, 5.282], [6.491, 4.321, 11.899], [8.765, 9.824, 6.215], [5.03, 0.634, 8.224], [2.208, 0.648, 5.458], [2.488, 9.086, 11.461], [5.979, 0.168, 11.63], [5.668, 7.388, 8.908], [8.101, 9.378, 11.04], [8.475, 1.392, 9.795], [8.962, 6.721, 6.406], [4.876, 6.303, 13.8], [8.94, 5.704, 7.686], [10.147, 10.12, 5.371], [2.68, 6.172, 11.39], [7.987, 1.631, 8.202], [7.657, 6.452, 5.436], [0.04, 3.918, 8.843], [5.44, 9.821, 7.333], [5.764, 9.775, 5.726], [8.961, 4.293, 8.482], [3.417, 10.319, 11.985], [6.532, 9.185, 11.173], [1.004, 1.404, 9.12], [3.611, 1.467, 5.807], [2.461, 5.691, 5.294], [5.654, 7.726, 13.752], [8.666, 0.412, 7.405], [10.143, 4.039, 14.336], [1.766, 6.825, 7.541], [1.003, 10.289, 9.017], [6.324, 6.992, 7.48], [7.956, 4.32, 9.774], [3.871, 3.554, 10.641], [6.371, 1.542, 8.274], [6.106, 6.777, 5.874], [0.439, 3.067, 11.24], [8.414, 3.063, 7.552], [5.112, 5.533, 5.471], [2.074, 9.489, 9.939], [1.471, 6.856, 5.932], [6.056, 8.754, 9.68], [10.091, 9.786, 9.612], [4.819, 0.511, 5.13], [3.337, 7.68, 11.45], [8.879, 8.308, 6.811], [5.184, 3.846, 9.729], [3.632, 4.993, 7.518], [3.628, 3.132, 5.485], [1.285, 9.004, 12.527], [1.16, 3.591, 14.473], [9.1, 0.049, 10.604], [6.107, 8.085, 12.235], [1.202, 9.896, 5.877], [1.726, 8.403, 5.397], [6.454, 4.692, 10.342], [1.096, 9.805, 7.481], [4.09, 7.516, 8.561], [7.354, 10.024, 5.398], [1.394, 6.206, 12.298], [2.597, 3.247, 9.747], [0.984, 2.919, 9.777], [10.402, 6.494, 5.664], [3.959, 9.232, 22.371], [9.216, 9.228, 22.383], [5.106, 0.48, 22.805], [2.924, 8.979, 18.653], [4.653, 8.838, 14.332], [0.179, 2.228, 20.986], [1.559, 7.514, 19.075], [5.431, 5.731, 20.986], [5.102, 3.982, 22.8], [7.0, 7.558, 19.146], [3.955, 5.729, 22.37], [7.962, 2.228, 20.8], [3.026, 9.294, 15.402], [1.297, 0.48, 21.268], [6.903, 4.428, 14.599], [0.448, 7.389, 17.158], [4.242, 3.294, 14.812], [7.883, 5.548, 18.72], [0.182, 9.229, 20.988], [7.957, 5.731, 20.799], [1.752, 0.429, 19.029], [8.975, 3.764, 18.498], [4.092, 7.218, 18.569], [1.292, 7.478, 21.264], [5.248, 4.432, 13.533], [2.534, 2.345, 18.547], [9.638, 6.178, 18.024], [2.666, 0.484, 22.743], [0.187, 0.327, 17.315], [-0.141, 7.474, 22.798], [2.876, 5.611, 18.648], [5.101, 7.48, 22.801], [3.868, 3.97, 18.128], [6.691, 0.468, 19.193], [7.92, 0.48, 22.761], [8.065, 5.938, 15.371], [3.956, 2.229, 22.372], [3.561, 1.679, 16.96], [2.704, 5.726, 20.781], [6.93, 5.997, 16.97], [1.293, 3.978, 21.265], [2.71, 9.24, 20.783], [2.029, 0.43, 14.706], [5.437, 9.232, 20.991], [7.635, 2.293, 18.623], [9.738, 5.515, 13.722], [2.662, 3.981, 22.739], [9.214, 2.225, 22.382], [0.177, 5.726, 20.982], [6.575, 3.996, 19.203], [7.916, 7.48, 22.756], [6.547, 3.98, 21.282], [-0.142, 3.976, 22.8], [6.845, 2.396, 16.784], [2.709, 2.227, 20.782], [1.65, 9.253, 17.049], [2.662, 7.482, 22.733], [9.846, 8.991, 17.961], [7.981, 9.444, 18.638], [7.225, 9.064, 16.892], [9.211, 5.726, 22.382], [9.556, 8.868, 13.617], [7.916, 3.979, 22.756], [7.966, 9.237, 20.8], [0.35, 7.328, 13.657], [-0.137, 0.477, 22.803], [1.727, 7.777, 15.018], [6.551, 0.481, 21.285], [4.169, 9.198, 17.055], [5.436, 2.23, 20.992], [6.546, 7.481, 21.283], [7.07, 7.534, 14.551], [1.461, 4.011, 19.159], [7.956, 2.856, 15.309], [9.212, 2.644, 11.799], [0.112, 0.003, 13.638], [9.1, 0.854, 18.332], [9.396, 4.231, 15.832], [3.673, 4.82, 11.742], [9.631, 7.297, 15.587], [0.107, 4.267, 17.586], [9.175, 2.861, 13.715], [5.758, 7.795, 17.492], [8.476, 9.015, 15.35], [2.443, 2.33, 15.342], [5.002, 3.026, 16.725], [1.628, 5.722, 17.092], [1.04, 2.29, 17.104], [9.773, 0.192, 15.532]]}, "run_times": ["melt and quench of 2 cells with the learned potential PET-MAD, 64 runs (161 atoms): 1,972 to 5,791 s each on 4 vCPUs (AMD EPYC, Intel Xeon).", "r²SCAN relaxation, 128 runs (161 atoms): 85 to 767 s each on 16 vCPUs (AMD EPYC, Intel Xeon).", "HSE06 single point, 4 runs (161 atoms): 411 to 1,130 s each on 16 vCPUs (AMD EPYC, Intel Xeon)."]}